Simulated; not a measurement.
{"formula": "ScHf3", "space_group": "Pmm2", "property": "plasma frequency and Fermi velocity", "method": {"name": "r²SCAN", "program": "The DFT code and BoltzTraP2 26.3.1", "known_error": "In our tests on 28 metals, its plasma frequencies missed the measured ones by 13% in the median and were mostly too high, most of all in the magnets Fe and FeSn, at 1.7 and 2.6 times the measured."}, "notes": ["BoltzTraP2 interpolated the bands from 366 irreducible k-points. The sums over the Fermi surface are at 300 K, without spin–orbit coupling. The plasma frequency is Drude's, unscreened. All electrons are taken to have one mean free path λ, which isn't calculated. Correlations that make electrons heavier are left out."], "structure": {"cell": {"a": 3.214, "b": 5.041, "c": 5.597}, "sites": [["Sc", "1a", 0, 0, 0], ["Hf", "1b", 0, 0.5, 0.3313], ["Hf", "1c", 0.5, 0, 0.4956], ["Hf", "1d", 0.5, 0.5, 0.825]], "relaxed_in": "r²SCAN", "starting_structure": "a calculated one from the Alexandria database"}, "values": {"plasma_frequency_eV": 3.19, "rms_fermi_velocity_1e5_m_per_s": 3.74, "resistivity_times_mean_free_path_1e-16_ohm_m2": 18.8, "lowest_plasma_frequency_eV": 2.44, "highest_plasma_frequency_eV": 3.63, "resistivity_times_mean_free_path_along_best_axis_1e-16_ohm_m2": 14.6, "resistivity_times_mean_free_path_along_worst_axis_1e-16_ohm_m2": 29.0}, "ground_state": {"method": "r²SCAN", "program": "dft", "energy_above_hull_meV_per_atom": 9, "magnetic_order": "none"}, "notes_on_the_results": {"notes": ["The plasma frequency is 3.63 eV along a, 3.38 along c and 2.44 along b, with a root mean square of 3.19. On their own k-mesh, these sums have 0.63 states per eV and atom at the Fermi level.", "The resistivity times λ is 14.6 × 10⁻¹⁶ Ω m² along a, 17.8 along c and 29.0 along b, with a harmonic mean of 18.8."]}, "run_times": {"this_property": ["r²SCAN single point with band energies, 3 runs (4 atoms, 480 k-points): from 32 s (bands at 144 k-points) to 51 s (bands at 320 k-points) on 4 vCPUs (Intel Xeon), summing to 2.0 min.", "BoltzTraP2, band interpolation and Boltzmann transport, 2 runs (4 atoms, 7 bands): 3 s (366 irreducible k-points) and 4 s (144 irreducible k-points) on 4 vCPUs (Intel Xeon).", "Together these used 8.7 vCPU-minutes."]}}